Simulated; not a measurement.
{"formula": "NiInGaO4", "space_group": "Imma", "property": "effective masses", "method": {"name": "r²SCAN+U without spin–orbit coupling or phonons, as the bare bands' conductivity masses, averaged over each edge's carriers at 300 K", "program": "The DFT code and BoltzTraP2 26.3.1", "known_error": "We have no test on magnets, whose masses depend strongly on the functional and the U."}, "notes": ["A carrier's mass is the harmonic mean over directions.", "The distance to the next band is the least at one k-point, among the states within 0.1 eV of the edge.", "Spin–orbit coupling on its heavy atoms can change the masses markedly.", "The moments are held in their order, which a real crystal may have lost at 300 K. Another order, even of nearly the same energy, can halve or double a heavy mass.", "Values are capped at 50 mₑ. A heavier mass is only rough, and the interpolation's noise can make it far too light.", "These masses can depend strongly on the U, and with the same U two codes differed by a quarter in one of our tests. Real carriers in such a crystal may hop as small polarons, which are left out.", "The remaining notes are on the crystal's structure and ground state.", "In our tests on oxides of divalent Mn or Ni, the gap in r²SCAN with a U was mostly too narrow, by up to 1.8 eV.", "r²SCAN+U can choose the wrong magnetic order, or give one to a crystal that really has none."], "structure": {"cell": {"a": 5.998, "b": 6.157, "c": 8.508}, "sites": [["Ni", "4c", 0.25, 0.25, 0.25], ["In", "4a", 0, 0, 0], ["Ga", "4e", 0, 0.25, 0.6275], ["O", "8h", 0, 0.0074, 0.2524], ["O", "8i", 0.2499, 0.25, 0.4945]], "relaxed_in": "r²SCAN+U (U = 2.4 eV on Ni)", "starting_structure": "a calculated one from the Alexandria database"}, "values": {"electron_mass_mₑ": 0.26, "electron_masses_by_direction_mₑ": {"along a": 0.26, "along c": 0.26, "along b": 0.27}, "electron_density_of_states_mass_mₑ": 0.26, "effective_density_of_conduction_states_at_300_K_per_cm3": 3.3e+18, "distance_to_the_next_conduction_band_of_its_spin_eV": 1.72, "hole_mass_mₑ": 2.1, "hole_masses_by_direction_mₑ": {"along a": 0.76, "along b": 8.5, "along c": "over 50"}, "hole_density_of_states_mass_mₑ": 5.1, "effective_density_of_valence_states_at_300_K_per_cm3": 2.9e+20, "distance_to_the_next_valence_band_of_its_spin_eV": 0.2}, "ground_state": {"method": "r²SCAN+U", "program": "dft", "energy_above_hull_meV_per_atom": 43, "magnetic_order": "antiferromagnetic"}, "notes_on_the_results": {"notes": ["Holes: 0.76 mₑ along a, 8.47 along b and 530 along c, with a harmonic mean of 2.10. Their density-of-states mass, with all bands and valleys, is 5.08 mₑ. At the edge's own wavevector, the next band of its spin lies 0.39 eV lower. Among the states within 0.1 eV of the edge, that vertical distance falls to about 0.20 eV.", "The magnetic cell is twice as large as the crystal's primitive cell. That folds the bands, so the next band can be the same one, brought from another wavevector."]}, "run_times": {"this_property": ["r²SCAN+U single point with band energies, 7 runs (28 atoms, 144 k-points, spin-polarised): from 22 s (bands at 1 k-point) to 1.9 min (bands at 320 k-points) on 16 vCPUs (AMD EPYC), summing to 7.5 min.", "BoltzTraP2, band interpolation and Boltzmann transport (28 atoms, 10 bands, 477 irreducible k-points): 20 s on 4 vCPUs (Intel Xeon).", "Together these used 2.0 vCPU-hours."]}}